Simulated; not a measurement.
{"material": "amorphous Si₅₂Al₃₇B₁₁ oxynitride with 52% N", "family": "silicate glasses and oxynitrides", "design": {"base": "Si", "second": "B", "second_percent": 11, "third": "Al", "third_percent": 37, "fourth": null, "fourth_percent": 0, "nitrogen": 52}, "nominal_atomic_percent": {"Al": 15.44, "B": 4.59, "N": 30.3, "O": 27.97, "Si": 21.7}, "method": "The learned potential PET-MAD-S 1.6 cooled 6 melts of about 98 atoms (starting temperature 4100 to 4400 K) at 110 to 120 K/ps, with its pressure corrected to DFT's, to 45% of their starting temperature, and then to 300 K in a few ps. r²SCAN+rVV10 then relaxed each glass's atoms and volume at 0 K. Springs kept the hot anions from pairing. So fast a quench leaves more disorder than a real glass has, and the composition may really crystallise or unmix. VASP then calculated the cells in r²SCAN+rVV10 at one k-point, without spin. A cell counts as relaxed if no force is over 0.15 eV/Å. A learned potential proposes how the ions follow a strain or a field, and directions in which it slides are pinned. That can leave one cell's modulus a fifth too high. The moduli are Voigt's averages, an upper bound. Neighbours are counted within 1.32 times the cation's usual distance to its three nearest anions, and their means are over the cations. The mean bond length averages each kind of bond's median. The formation energy is from the elements' crystals and molecules, whose runs had their own cutoff and k-meshes, with no correction. The electrons' responses are plain r²SCAN's. The spectrum is of independent electrons on a finer mesh, with the empty bands raised by HSE06's shift. Tauc's line is fitted where α is 30,000 to 200,000 per cm, and no gap is given where it ends well below the cells' lowest transitions. The index is at 633 nm, from ε∞ in a finite field, with that spectrum's dispersion.", "check_against_measurements": {"summary": "Against measurements on dense films and bulk glasses of oxides and oxynitrides, this method's mean error, and its root-mean-square error in a change, were: density 1% low and 5% (45 cases); Young's modulus 18% low and 21% (29 cases); index 1% high and 3% (34 cases); dielectric constant κ 3% low and 37% (76 cases); Tauc gap 13% low and 23% (31 cases, and 1 with no value). Over amorphous materials of all sorts, they were 1% high and 2% for 50 bond lengths, and 1% high and 13% for 53 coordination numbers. No formation energy or thermal conductivity was compared.", "properties": {"density": {"bar": "met", "least_change_taken_as_resolved": "12%"}, "Young's modulus": {"bar": "missed, with an error in a change of 21% (23% among films), against a bar of 11% and 64% for predicting no change", "least_change_taken_as_resolved": "26%"}, "refractive index": {"bar": "missed, with an error in a change of 4.1% among films, against a bar of 3.5% and 19% for predicting no change", "least_change_taken_as_resolved": "7%"}, "dielectric constant κ": {"bar": "missed, with an error in a change of 37% (45% among films), against a bar of 15% and 90% for predicting no change", "least_change_taken_as_resolved": "57%"}, "Tauc gap": {"bar": "missed, with an error in a change of 23%, against a bar of 9% and 39% for predicting no change", "least_change_taken_as_resolved": "26%"}, "mean bond length": {"bar": "missed, with an error in a change of 2.7% among films, against a bar of 2% and 22% for predicting no change", "least_change_taken_as_resolved": "4%"}, "mean coordination number": {"bar": "missed, with an error in a change of 13% (15% among films), against a bar of 10% and 69% for predicting no change", "least_change_taken_as_resolved": "17%"}}}, "caution": "Some of these results are doubtful; see the notes after them.", "density_g_per_cm3": {"mean": 2.866, "standard_error": 0.052, "cells": 6}, "youngs_modulus_gpa": {"mean": 174.647, "standard_error": 8.671, "cells": 6}, "refractive_index": {"mean": 1.845, "standard_error": 0.004, "cells": 4}, "static_dielectric_constant": {"mean": 8.062, "standard_error": 0.187, "cells": 4}, "tauc_gap_ev": {"mean": 4.806, "standard_error": 0.295, "cells": 4}, "mean_coordination": {"mean": 3.955, "standard_error": 0.017, "cells": 6}, "mean_bond_length_angstrom": {"mean": 1.733, "standard_error": 0.003, "cells": 6}, "formation_energy_ev_per_atom": {"mean": -1.973, "standard_error": 0.009, "cells": 6}, "reuss_lower_bound_on_youngs_modulus_gpa": 143.392, "neighbours": {"Al": {"N": {"number": 2.231, "median_distance_angstrom": 1.884}, "O": {"number": 1.945, "median_distance_angstrom": 1.818}}, "B": {"N": {"number": 2.111, "median_distance_angstrom": 1.443}, "O": {"number": 0.852, "median_distance_angstrom": 1.392}}, "N": {"Al": {"number": 1.14, "median_distance_angstrom": 1.884}, "B": {"number": 0.32, "median_distance_angstrom": 1.443}, "Si": {"number": 1.753, "median_distance_angstrom": 1.723}}, "O": {"Al": {"number": 1.079, "median_distance_angstrom": 1.818}, "B": {"number": 0.14, "median_distance_angstrom": 1.392}, "Si": {"number": 1.201, "median_distance_angstrom": 1.639}}, "Si": {"N": {"number": 2.457, "median_distance_angstrom": 1.723}, "O": {"number": 1.551, "median_distance_angstrom": 1.639}}}, "spectrum": {"note": "Near and below the gap it includes the defect states that so fast a quench leaves.", "photon_energy_ev": [3.8, 4.3, 4.8, 5.3, 5.8, 6.3, 6.8, 7.3, 7.8], "epsilon_2": [0.0, 0.015, 0.041, 0.121, 0.295, 0.517, 0.854, 1.28, 1.75]}, "notes_on_the_results": {"known_limit": "Over the 6 cells of amorphous Si₅₂Al₃₇B₁₁ oxynitride with 52% N, 2 of the 27 B atoms have only two neighbours. The learned potential's fast quench often leaves such atoms, so boron's coordination here, and the properties that depend on it, needn't be a real glass's.", "remarks": ["HSE06's highest filled and lowest empty levels at Γ, which may be a defect's, lie 4.37, 4.59, 4.40, 4.07 eV apart in the cells. It puts the six levels on each side of the gap 0.93 eV further apart, on average, than r²SCAN does.", "Tauc's line is fitted to the cells' mean r²SCAN spectrum of independent electrons, raised by that much, where α is 30,000 to 200,000 cm⁻¹. α first reaches 10,000 cm⁻¹ at 5.00 eV and 100,000 cm⁻¹ at 6.50 eV.", "The cells' own indices are 1.847, 1.833, 1.847, 1.852, and those cells' mean density is 2.947 g/cm³."]}, "run_times": ["melt and quench on the learned potential PET-MAD-S 1.6 (with VASP's single points, to correct its pressure), 6 runs (96 to 103 atoms): 4,778 to 7,759 s each on 4 vCPUs (AMD EPYC).", "r²SCAN+rVV10 relaxation in VASP, 6 runs (96 to 103 atoms): 188 to 385 s each on 16 vCPUs (AMD EPYC).", "r²SCAN response to a field in VASP, 4 runs (96 to 103 atoms): 545 to 1,061 s each on 16 vCPUs (AMD EPYC, Intel Xeon).", "r²SCAN+rVV10 force constants in VASP, 4 runs (96 to 103 atoms): 303 to 514 s each on 16 vCPUs (AMD EPYC).", "r²SCAN+rVV10 elastic constants in VASP, 6 runs (96 to 103 atoms): 503 to 892 s each on 16 vCPUs (AMD EPYC, Intel Xeon).", "HSE06 levels in VASP, 4 runs (96 to 103 atoms): 92 to 138 s each on 16 vCPUs (AMD EPYC).", "r²SCAN optical spectrum in VASP, 4 runs (96 to 103 atoms): 330 to 595 s each on 16 vCPUs (AMD EPYC)."]}